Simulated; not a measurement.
{"formula": "CaHf(AsO4)2", "space_group": "C2/m", "property": "orbital make-up of the electronic states", "method": {"name": "r²SCAN, with Löwdin's projections of the states", "program": "our DFT code", "known_error": "In our tests on 61 crystals, our DFT code and VASP agreed within 0.05 eV on a centre and 1 point on a share nine times in ten, but another choice of orbitals often changes a share by 10 to 60% of itself, and typically moves a centre by 0.1 eV, or by 0.3 for an early metal's d and 0.7 for a metal's p."}, "notes": ["Our DFT code projects the states on free atoms' orbitals, made orthogonal by Löwdin's method, and our own script averages over energy, so counts and shares are approximate.", "A shell's centre is the mean energy of the middle 80% of its filled states, over all its element's atoms, and its marks are the means around their 10% and 90% points. Its count includes its share of the bonds, so a formally empty shell has one too.", "What a shell has below the lowest energy that is counted, as in the 2s bands of N, O and F, is left out, so its count can be short.", "Energies are from the valence-band top, and states are counted down to −12 eV, or −17 for As 4s. A shell may have gaps between its marks, so its centre is a mean and needn't be a level. Weight in a distant band can pull a mark far out, and the centre too.", "The shares of the highest filled and the lowest empty state are means over any states that are degenerate with them. Those within 0.3 eV can differ, since a flatter band nearby can outweigh that state.", "The rest of the states lies in shells that aren't named, such as most elements' outer s, or in no orbital, as between the atoms. Most metals' empty p shells aren't projected on, so their neighbours' counts and shares take in part of that weight.", "The empty d shell of Ca is projected on for the shares, and not for the counts.", "The d shell of Ca is wide enough to take in part of the neighbours' states, so its weight in the filled states can be too high.", "These states are calculated without spin–orbit coupling, which would split Hf 5d.", "The remaining notes are on the crystal's structure and ground state.", "The gap in r²SCAN is typically 20 to 30% too narrow, by our tests."], "structure": {"cell": {"a": 8.372, "b": 5.594, "c": 7.188, "beta": 89.81}, "sites": [["Ca", "2a", 0, 0, 0], ["Hf", "2c", 0, 0, 0.5], ["As", "4i", 0.3594, 0, 0.2626], ["O", "4i", 0.2386, 0, 0.4499], ["O", "4i", 0.2726, 0, 0.058], ["O", "8j", 0.0242, 0.2499, 0.7165]], "relaxed_in": "r²SCAN", "starting_structure": "a calculated one, made by putting other elements into a structure from the Materials Project or the Crystallography Open Database and relaxing it with the learned potential PET-OMat"}, "values": {"filled_shells": {"Hf 5d": {"electrons_per_atom": 1.6, "centre_eV": -3.88, "lower_mark_eV": -7.0, "upper_mark_eV": -1.8}, "As 4s": {"electrons_per_atom": 0.5, "centre_eV": -8.52, "lower_mark_eV": -8.9, "upper_mark_eV": -7.4}, "As 4p": {"electrons_per_atom": 1.2, "centre_eV": -4.84, "lower_mark_eV": -5.8, "upper_mark_eV": -2.6}, "O 2p": {"electrons_per_atom": 5.0, "centre_eV": -2.55, "lower_mark_eV": -5.9, "upper_mark_eV": -0.8}}, "shares_within_0.3_eV_of_the_valence_band_top_percent": {"O 2p": 96, "As 4p": 1, "the rest": 2}, "shares_within_0.3_eV_of_the_conduction_band_bottom_percent": {"Hf 5d": 50, "As 4s": 22, "O 2p": 12, "Ca 3d": 3, "As 4p": 2, "the rest": 11}, "shares_of_the_highest_filled_state_percent": {"O 2p": 97, "As 4p": 1, "the rest": 2}, "shares_of_the_lowest_empty_state_percent": {"Hf 5d": 50, "As 4s": 23, "O 2p": 10, "Ca 3d": 6, "As 4p": 2, "the rest": 9}}, "ground_state": {"method": "r²SCAN", "program": "our DFT code", "energy_above_hull_meV_per_atom": 30, "magnetic_order": "none"}, "run_times": {"this_property": ["Our DFT code, r²SCAN single point with density of states, 2 runs (12 atoms, 144 k-points, 1,152-point k-mesh for the density of states): 18 to 20 s each on 16 vCPUs (AMD EPYC).", "Of these, the runs added for the analysis of the shells (methods run: r²SCAN) used 4.8 vCPU-minutes.", "Of these, the runs added for the analysis of the band edges (methods run: r²SCAN) used 5.3 vCPU-minutes.", "A calculation may also rest on runs that weren't added for it."]}}